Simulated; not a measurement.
{"series": "Binding of SO₄²⁻, to give M(II) with 1 × sulfate, at a net charge of 0", "what_changes": "the element M", "about": "These values are gathered from the members' own records, and the series may have further members that aren't given here. A pair of members is compared in the methods that have both. The methods disagree on it if two put it in opposite orders, each by more than any stated margin, and it's otherwise too close to tell if one is within that margin. Signs are counted likewise. A percentage is null where the mean size is within the margin. Agreement between methods doesn't show that they're right.", "quantities": [{"quantity": "log₁₀ K of binding, with 12 outer waters", "methods_and_checks": ["Single points in def2-TZVPD and SMD water, with any CCSD(T) in a local approximation (DLPNO) and near its basis limit, on B3LYP-D4's structures and vibrations of the lowest forms that a learned potential proposed, at 25 °C. Any CCSD(T) has ωB97M-V's outer waters. All methods share their arrangements, which scatter by about 6 kJ/mol a solute, so small differences between members may be chance. Against 553 binding constants that were measured, or follow from measured constants, ωB97M-V's values with 12 outer waters were 2.5 powers of ten off on average (50% of their mean size), with a mean error of +1.8. The other methods' average misses were: PBE0-D3(BJ) 3.3, r²SCAN-D4 2.9, CCSD(T) 2.5 (on 131). Between like-charged cases that differ only in the ion or the ligand, the 2741 changes were off by 67% of their measured mean size, and 92% of the 1754 of a power of ten or more had the right sign. Within one oxidation state, the 2708 changes were off by 67% of their measured mean size, and 92% of the 1736 of a power of ten or more had the right sign. The check of ωB97M-V, whose marks were 2 powers of ten, 50% and 85%, was missed."], "members": [{"member": "Mg", "note": "[Mg(H₂O)₆]²⁺ + SO₄²⁻ ⇌ [Mg(SO₄)(H₂O)₅] + H₂O.", "ωB97M-V": 2.5, "PBE0-D3(BJ)": 4.1, "r²SCAN-D4": 3.2}, {"member": "Ca", "note": "[Ca(H₂O)₈]²⁺ + SO₄²⁻ ⇌ [Ca(SO₄)(H₂O)₇] + H₂O.", "ωB97M-V": 4.0, "PBE0-D3(BJ)": 5.7, "r²SCAN-D4": 4.7}, {"member": "Mn", "note": "[Mn(H₂O)₆]²⁺ + SO₄²⁻ ⇌ [Mn(SO₄)(H₂O)₅] + H₂O.", "ωB97M-V": 3.6, "PBE0-D3(BJ)": 5.0, "r²SCAN-D4": 4.4}, {"member": "Co", "note": "[Co(H₂O)₆]²⁺ + SO₄²⁻ ⇌ [Co(SO₄)(H₂O)₅] + H₂O.", "ωB97M-V": 4.7, "PBE0-D3(BJ)": 6.3, "r²SCAN-D4": 6.0}, {"member": "Ni", "note": "[Ni(H₂O)₆]²⁺ + SO₄²⁻ ⇌ [Ni(SO₄)(H₂O)₅] + H₂O.", "ωB97M-V": 4.5, "PBE0-D3(BJ)": 5.2, "r²SCAN-D4": 5.0}, {"member": "Cu", "note": "[Cu(H₂O)₆]²⁺ + SO₄²⁻ ⇌ [Cu(SO₄)(H₂O)₅] + H₂O.", "ωB97M-V": 4.8, "PBE0-D3(BJ)": 6.6, "r²SCAN-D4": 6.0}, {"member": "Zn", "note": "[Zn(H₂O)₆]²⁺ + SO₄²⁻ ⇌ [Zn(SO₄)(H₂O)₅] + H₂O.", "ωB97M-V": 3.3, "PBE0-D3(BJ)": 5.1, "r²SCAN-D4": 4.4, "CCSD(T)": 4.2}, {"member": "Sr", "note": "[Sr(H₂O)₉]²⁺ + SO₄²⁻ ⇌ [Sr(SO₄)(H₂O)₇] + 2 H₂O.", "ωB97M-V": 0.6, "PBE0-D3(BJ)": 2.2, "r²SCAN-D4": 1.4}, {"member": "Ru", "note": "[Ru(H₂O)₆]²⁺ + SO₄²⁻ ⇌ [Ru(SO₄)(H₂O)₅] + H₂O. Its record lists a doubt.", "ωB97M-V": 4.0, "PBE0-D3(BJ)": 5.5, "r²SCAN-D4": 5.1, "CCSD(T)": 5.0}, {"member": "Pd", "note": "[Pd(H₂O)₄]²⁺ + SO₄²⁻ ⇌ [Pd(SO₄)(H₂O)₃] + H₂O. Its record lists a doubt.", "ωB97M-V": 7.4, "PBE0-D3(BJ)": 9.2, "r²SCAN-D4": 8.9, "CCSD(T)": 9.8}, {"member": "Cd", "note": "[Cd(H₂O)₇]²⁺ + SO₄²⁻ ⇌ [Cd(SO₄)(H₂O)₅] + 2 H₂O.", "ωB97M-V": 3.7, "PBE0-D3(BJ)": 7.0, "r²SCAN-D4": 4.7, "CCSD(T)": 5.6}, {"member": "Sn", "note": "[Sn(H₂O)₅]²⁺ + SO₄²⁻ ⇌ [Sn(SO₄)(H₂O)₃] + 2 H₂O.", "ωB97M-V": 3.6, "PBE0-D3(BJ)": 6.0, "r²SCAN-D4": 4.3, "CCSD(T)": 5.9}, {"member": "Pt", "note": "[Pt(H₂O)₄]²⁺ + SO₄²⁻ ⇌ [Pt(SO₄)(H₂O)₃] + H₂O.", "ωB97M-V": 3.8, "PBE0-D3(BJ)": 5.1, "r²SCAN-D4": 4.4, "CCSD(T)": 5.9}, {"member": "Hg", "note": "[Hg(H₂O)₆]²⁺ + SO₄²⁻ ⇌ [Hg(SO₄)(H₂O)₅] + H₂O.", "ωB97M-V": 2.3, "PBE0-D3(BJ)": 2.2, "r²SCAN-D4": 2.3, "CCSD(T)": 4.2}, {"member": "Pb", "note": "[Pb(H₂O)₆]²⁺ + SO₄²⁻ ⇌ [Pb(SO₄)(H₂O)₃] + 3 H₂O.", "ωB97M-V": 3.0, "PBE0-D3(BJ)": 4.6, "r²SCAN-D4": 3.9}], "agreement": {"margin": 0.5, "all methods": {"on_each_member's_sign": {"agree": 15, "disagree": 0}, "on_each_pair's_order": {"agree": 63, "disagree": 5, "too_close_to_tell": 37}}, "PBE0-D3(BJ) against ωB97M-V": {"on_each_member's_sign": {"agree": 15, "disagree": 0}, "on_each_pair's_order": {"agree": 66, "disagree": 3, "too_close_to_tell": 36}, "mean_difference": 1.6, "mean_absolute_difference_as_percent_of_the_mean_size": 43.4, "mean_absolute_difference_in_changes_between_members_as_percent_of_their_mean_size": 47.4}, "r²SCAN-D4 against ωB97M-V": {"on_each_member's_sign": {"agree": 15, "disagree": 0}, "on_each_pair's_order": {"agree": 73, "disagree": 0, "too_close_to_tell": 32}, "mean_difference": 0.86, "mean_absolute_difference_as_percent_of_the_mean_size": 23.1, "mean_absolute_difference_in_changes_between_members_as_percent_of_their_mean_size": 26.4}, "CCSD(T) against ωB97M-V": {"on_each_member's_sign": {"agree": 7, "disagree": 0}, "on_each_pair's_order": {"agree": 11, "disagree": 0, "too_close_to_tell": 10}, "mean_difference": 1.79, "mean_absolute_difference_as_percent_of_the_mean_size": 44.5, "mean_absolute_difference_in_changes_between_members_as_percent_of_their_mean_size": 43.2}}}, {"quantity": "log₁₀ K of binding, with no outer waters", "methods_and_checks": ["Single points in def2-TZVPD and SMD water, with any CCSD(T) in a local approximation (DLPNO) and near its basis limit, on B3LYP-D4's structures and vibrations of the lowest forms that a learned potential proposed, at 25 °C. Each species' form was chosen by ωB97M-V, allowing for outer waters, and so needn't be its lowest without them, or in another method. Against 553 binding constants that were measured, or follow from measured constants, ωB97M-V's values with no outer waters were 9.3 powers of ten off on average (185% of their mean size), with a mean error of +9.3. The other methods' average misses were: PBE0-D3(BJ) 10.0, r²SCAN-D4 10.1, LC-ωPBE-D3(BJ) 10.4, CCSD(T) 9.1 (on 188). Between like-charged cases that differ only in the ion or the ligand, the 2741 changes were off by 121% of their measured mean size, and 93% of the 1754 of a power of ten or more had the right sign. Within one oxidation state, the 2708 changes were off by 120% of their measured mean size, and 93% of the 1736 of a power of ten or more had the right sign. The check of ωB97M-V, whose marks were 2 powers of ten, 50% and 85%, was missed."], "members": [{"member": "Mg", "note": "[Mg(H₂O)₆]²⁺ + SO₄²⁻ ⇌ [Mg(SO₄)(H₂O)₅] + H₂O.", "ωB97M-V": 8.5, "PBE0-D3(BJ)": 9.3, "r²SCAN-D4": 9.6, "LC-ωPBE-D3(BJ)": 8.6}, {"member": "Ca", "note": "[Ca(H₂O)₉]²⁺ + SO₄²⁻ ⇌ [Ca(SO₄)(H₂O)₇] + 2 H₂O.", "ωB97M-V": 9.7, "PBE0-D3(BJ)": 10.8, "r²SCAN-D4": 10.7, "LC-ωPBE-D3(BJ)": 10.4}, {"member": "Mn", "note": "[Mn(H₂O)₆]²⁺ + SO₄²⁻ ⇌ [Mn(SO₄)(H₂O)₅] + H₂O.", "ωB97M-V": 9.8, "PBE0-D3(BJ)": 10.7, "r²SCAN-D4": 11.3, "LC-ωPBE-D3(BJ)": 9.9}, {"member": "Co", "note": "[Co(H₂O)₆]²⁺ + SO₄²⁻ ⇌ [Co(SO₄)(H₂O)₅] + H₂O.", "ωB97M-V": 10.2, "PBE0-D3(BJ)": 11.0, "r²SCAN-D4": 11.8, "LC-ωPBE-D3(BJ)": 10.3}, {"member": "Ni", "note": "[Ni(H₂O)₆]²⁺ + SO₄²⁻ ⇌ [Ni(SO₄)(H₂O)₅] + H₂O.", "ωB97M-V": 10.8, "PBE0-D3(BJ)": 11.7, "r²SCAN-D4": 12.4, "LC-ωPBE-D3(BJ)": 11.0}, {"member": "Cu", "note": "[Cu(H₂O)₆]²⁺ + SO₄²⁻ ⇌ [Cu(SO₄)(H₂O)₅] + H₂O.", "ωB97M-V": 11.7, "PBE0-D3(BJ)": 12.9, "r²SCAN-D4": 14.3, "LC-ωPBE-D3(BJ)": 12.1}, {"member": "Zn", "note": "[Zn(H₂O)₆]²⁺ + SO₄²⁻ ⇌ [Zn(SO₄)(H₂O)₅] + H₂O.", "ωB97M-V": 9.4, "PBE0-D3(BJ)": 10.2, "r²SCAN-D4": 10.8, "LC-ωPBE-D3(BJ)": 9.5, "CCSD(T)": 10.3}, {"member": "Sr", "note": "[Sr(H₂O)₉]²⁺ + SO₄²⁻ ⇌ [Sr(SO₄)(H₂O)₇] + 2 H₂O.", "ωB97M-V": 6.3, "PBE0-D3(BJ)": 8.0, "r²SCAN-D4": 7.3, "LC-ωPBE-D3(BJ)": 7.2}, {"member": "Ru", "note": "[Ru(H₂O)₆]²⁺ + SO₄²⁻ ⇌ [Ru(SO₄)(H₂O)₅] + H₂O. Its record lists a doubt.", "ωB97M-V": 11.5, "PBE0-D3(BJ)": 12.6, "r²SCAN-D4": 13.5, "LC-ωPBE-D3(BJ)": 11.6, "CCSD(T)": 12.5}, {"member": "Pd", "note": "[Pd(H₂O)₄]²⁺ + SO₄²⁻ ⇌ [Pd(SO₄)(H₂O)₃] + H₂O. Its record lists a doubt.", "ωB97M-V": 15.4, "PBE0-D3(BJ)": 17.0, "r²SCAN-D4": 18.6, "LC-ωPBE-D3(BJ)": 15.6, "CCSD(T)": 17.7}, {"member": "Cd", "note": "[Cd(H₂O)₇]²⁺ + SO₄²⁻ ⇌ [Cd(SO₄)(H₂O)₅] + 2 H₂O.", "ωB97M-V": 10.2, "PBE0-D3(BJ)": 12.1, "r²SCAN-D4": 11.2, "LC-ωPBE-D3(BJ)": 11.5, "CCSD(T)": 12.1}, {"member": "Sn", "note": "[Sn(H₂O)₅]²⁺ + SO₄²⁻ ⇌ [Sn(SO₄)(H₂O)₃] + 2 H₂O.", "ωB97M-V": 14.4, "PBE0-D3(BJ)": 15.6, "r²SCAN-D4": 15.6, "LC-ωPBE-D3(BJ)": 15.5, "CCSD(T)": 16.7}, {"member": "Pt", "note": "[Pt(H₂O)₄]²⁺ + SO₄²⁻ ⇌ [Pt(SO₄)(H₂O)₃] + H₂O.", "ωB97M-V": 15.4, "PBE0-D3(BJ)": 16.9, "r²SCAN-D4": 18.2, "LC-ωPBE-D3(BJ)": 15.5, "CCSD(T)": 17.6}, {"member": "Hg", "note": "[Hg(H₂O)₆]²⁺ + SO₄²⁻ ⇌ [Hg(SO₄)(H₂O)₅] + H₂O.", "ωB97M-V": 10.3, "PBE0-D3(BJ)": 11.4, "r²SCAN-D4": 12.2, "LC-ωPBE-D3(BJ)": 10.2, "CCSD(T)": 12.2}, {"member": "Pb", "note": "[Pb(H₂O)₆]²⁺ + SO₄²⁻ ⇌ [Pb(SO₄)(H₂O)₃] + 3 H₂O.", "ωB97M-V": 11.3, "PBE0-D3(BJ)": 12.3, "r²SCAN-D4": 12.2, "LC-ωPBE-D3(BJ)": 12.2, "CCSD(T)": 13.0}], "agreement": {"margin": 0.5, "all methods": {"on_each_member's_sign": {"agree": 15, "disagree": 0}, "on_each_pair's_order": {"agree": 78, "disagree": 3, "too_close_to_tell": 24}}, "PBE0-D3(BJ) against ωB97M-V": {"on_each_member's_sign": {"agree": 15, "disagree": 0}, "on_each_pair's_order": {"agree": 85, "disagree": 0, "too_close_to_tell": 20}, "mean_difference": 1.17, "mean_absolute_difference_as_percent_of_the_mean_size": 10.7, "mean_absolute_difference_in_changes_between_members_as_percent_of_their_mean_size": 14.2}, "r²SCAN-D4 against ωB97M-V": {"on_each_member's_sign": {"agree": 15, "disagree": 0}, "on_each_pair's_order": {"agree": 85, "disagree": 0, "too_close_to_tell": 20}, "mean_difference": 1.65, "mean_absolute_difference_as_percent_of_the_mean_size": 15.0, "mean_absolute_difference_in_changes_between_members_as_percent_of_their_mean_size": 29.0}, "LC-ωPBE-D3(BJ) against ωB97M-V": {"on_each_member's_sign": {"agree": 15, "disagree": 0}, "on_each_pair's_order": {"agree": 83, "disagree": 0, "too_close_to_tell": 22}, "mean_difference": 0.413, "mean_absolute_difference_as_percent_of_the_mean_size": 3.9, "mean_absolute_difference_in_changes_between_members_as_percent_of_their_mean_size": 17.5}, "CCSD(T) against ωB97M-V": {"on_each_member's_sign": {"agree": 8, "disagree": 0}, "on_each_pair's_order": {"agree": 23, "disagree": 0, "too_close_to_tell": 5}, "mean_difference": 1.77, "mean_absolute_difference_as_percent_of_the_mean_size": 14.5, "mean_absolute_difference_in_changes_between_members_as_percent_of_their_mean_size": 22.1}}}, {"quantity": "the product's shortest bond from the centre to that ligand, in Å", "methods_and_checks": ["B3LYP-D4 in C-PCM water, with no outer waters. Each species' form was chosen by ωB97M-V, allowing for outer waters, and so needn't be its lowest without them, or in another method."], "members": [{"member": "Mg", "note": "In [Mg(SO₄)(H₂O)₅].", "B3LYP-D4": 2.045}, {"member": "Ca", "note": "In [Ca(SO₄)(H₂O)₇].", "B3LYP-D4": 2.436}, {"member": "Mn", "note": "In [Mn(SO₄)(H₂O)₅].", "B3LYP-D4": 2.137}, {"member": "Co", "note": "In [Co(SO₄)(H₂O)₅].", "B3LYP-D4": 2.071}, {"member": "Ni", "note": "In [Ni(SO₄)(H₂O)₅].", "B3LYP-D4": 2.056}, {"member": "Cu", "note": "In [Cu(SO₄)(H₂O)₅].", "B3LYP-D4": 1.966}, {"member": "Zn", "note": "In [Zn(SO₄)(H₂O)₅].", "B3LYP-D4": 2.07}, {"member": "Sr", "note": "In [Sr(SO₄)(H₂O)₇].", "B3LYP-D4": 2.629}, {"member": "Ru", "note": "In [Ru(SO₄)(H₂O)₅].", "B3LYP-D4": 2.12}, {"member": "Pd", "note": "In [Pd(SO₄)(H₂O)₃].", "B3LYP-D4": 1.993}, {"member": "Cd", "note": "In [Cd(SO₄)(H₂O)₅].", "B3LYP-D4": 2.282}, {"member": "Sn", "note": "In [Sn(SO₄)(H₂O)₃].", "B3LYP-D4": 2.179}, {"member": "Pt", "note": "In [Pt(SO₄)(H₂O)₃].", "B3LYP-D4": 2.007}, {"member": "Hg", "note": "In [Hg(SO₄)(H₂O)₅].", "B3LYP-D4": 2.295}, {"member": "Pb", "note": "In [Pb(SO₄)(H₂O)₃].", "B3LYP-D4": 2.384}]}]}